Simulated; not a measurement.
{"formula": "Au4InGaSn2", "space_group": "Imma", "property": "Bader charges", "method": {"name": "r²SCAN, with Bader's analysis of the density", "program": "our DFT code", "known_error": "In our tests on over 100 crystals, our DFT code's and VASP's mean charges of an element differed by 0.01 e in the median, and by about 0.3 e at most, in perchlorates, where our DFT code's match a calculation with all the electrons."}, "notes": ["Sites are numbered by element in the order of the structure's list, and are given only where an element's atoms differ by 0.05 e or more.", "A Bader charge is not an oxidation state: in a salt it's usually smaller, and in an alloy it also counts how the atoms share the space.", "Our own script averages the atoms' charges, and gives any maximum of the density on a bond between two like atoms of a non-metal or metalloid to those atoms.", "Electrons between the atoms, as in an electride, count as an atom's unless the density has a maximum there.", "The values leave out spin–orbit coupling."], "values": {"mean_charges_e": {"Au": -0.75, "In": 0.78, "Ga": 0.63, "Sn": 0.79}, "charges_of_unlike_sites_e": {"Sn1": 0.83, "Sn2": 0.76}, "mean_basin_volumes_Å3": {"Au": 25.4, "In": 18.5, "Ga": 14.9, "Sn": 20.6}}, "structure": {"cell": {"a": 8.095, "b": 7.763, "c": 11.218}, "sites": [["Au", "8h", 0, 0.0192, 0.25], ["Au", "8i", 0.2502, 0.25, 0.4902], ["In", "4a", 0, 0, 0], ["Ga", "4c", 0.25, 0.25, 0.25], ["Sn", "4b", 0, 0, 0.5], ["Sn", "4d", 0.25, 0.25, 0.75]], "relaxed_in": "r²SCAN", "starting_structure": "a calculated one from the Alexandria database"}, "ground_state": {"method": "r²SCAN", "program": "our DFT code", "energy_above_hull_meV_per_atom": 79, "magnetic_order": "none"}, "run_times": {"this_property": ["Our DFT code, r²SCAN single point with Bader charges (16 atoms, 288 k-points): 28 s on 16 vCPUs (Intel Xeon)."]}}